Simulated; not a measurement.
{"series": "Splitting the dimer of B(vinyl)Z2, in the gas", "what_changes": "the ligand Z", "about": "These values are gathered from the members' own records, and the series may have further members that aren't given here. A pair of members is compared in the methods that have both. The methods disagree on it if two put it in opposite orders, each by more than any stated margin, and it's otherwise too close to tell if one is within that margin. Signs are counted likewise. A percentage is null where the mean size is within the margin. Agreement between methods doesn't show that they're right.", "quantities": [{"quantity": "the reaction's enthalpy at 298 K, in kJ/mol", "methods_and_checks": ["Single points, in Gaussian bases, on PBE0-D3(BJ) structures, with shared vibrational and spin–orbit terms. CCSD(T) is in a triple-zeta basis, with MP2's correction to quadruple zeta. A member may never have been made. The check that follows covers only the members that are marked as within it. On 20 measured enthalpies of splitting dimers (halides of Li, Na, K, Al, Ga, In, Sn and Fe, and Al2Me6), ωB97M-V is off by a mean of 5 kJ/mol (3.1%), and passes the marks that were set beforehand."], "members": [{"member": "BH2(vinyl) (Z = H)", "note": "The dimer is bridged by 2 H.", "ωB97M-V": 118.0, "PBE0-D3(BJ)": 142.9, "r²SCAN-D4": 137.2, "ωB97M(2)": 120.0, "CCSD(T)": 118.1}, {"member": "BMe2(vinyl) (Z = Me)", "note": "The lowest dimer found is a loose pair, with no bonded bridge.", "ωB97M-V": 15.4, "PBE0-D3(BJ)": 13.8, "r²SCAN-D4": 14.5, "ωB97M(2)": 12.4, "CCSD(T)": 14.4}, {"member": "B(vinyl)Cl2 (Z = Cl)", "note": "The lowest dimer found is a loose pair, with no bonded bridge.", "ωB97M-V": 16.5, "PBE0-D3(BJ)": 15.6, "r²SCAN-D4": 14.8, "ωB97M(2)": 14.3, "CCSD(T)": 14.6}], "agreement": {"margin": 4.0, "all methods": {"on_each_member's_sign": {"agree": 3, "disagree": 0}, "on_each_pair's_order": {"agree": 2, "disagree": 0, "too_close_to_tell": 1}}, "PBE0-D3(BJ) against ωB97M-V": {"on_each_member's_sign": {"agree": 3, "disagree": 0}, "on_each_pair's_order": {"agree": 2, "disagree": 0, "too_close_to_tell": 1}, "mean_difference": 7.47, "mean_absolute_difference_as_percent_of_the_mean_size": 18.3, "mean_absolute_difference_in_changes_between_members_as_percent_of_their_mean_size": 25.8}, "r²SCAN-D4 against ωB97M-V": {"on_each_member's_sign": {"agree": 3, "disagree": 0}, "on_each_pair's_order": {"agree": 2, "disagree": 0, "too_close_to_tell": 1}, "mean_difference": 5.53, "mean_absolute_difference_as_percent_of_the_mean_size": 14.5, "mean_absolute_difference_in_changes_between_members_as_percent_of_their_mean_size": 20.4}, "ωB97M(2) against ωB97M-V": {"on_each_member's_sign": {"agree": 3, "disagree": 0}, "on_each_pair's_order": {"agree": 2, "disagree": 0, "too_close_to_tell": 1}, "mean_difference": -1.07, "mean_absolute_difference_as_percent_of_the_mean_size": 4.8, "mean_absolute_difference_in_changes_between_members_as_percent_of_their_mean_size": 4.9}, "CCSD(T) against ωB97M-V": {"on_each_member's_sign": {"agree": 3, "disagree": 0}, "on_each_pair's_order": {"agree": 2, "disagree": 0, "too_close_to_tell": 1}, "mean_difference": -0.933, "mean_absolute_difference_as_percent_of_the_mean_size": 2.0, "mean_absolute_difference_in_changes_between_members_as_percent_of_their_mean_size": 1.9}}}]}